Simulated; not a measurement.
{"material": "amorphous Al₀.₈Sm₀.₂O₁.₀₉N₀.₂₇ on GaN", "family": "amorphous insulators on GaN and silicon carbide", "design": {"channel": "GaN", "host": "Al", "guest": "Sm", "share": 0.2, "nitrogen": 0.2}, "what": "one cell of amorphous Al₀.₈Sm₀.₂O₁.₀₉N₀.₂₇", "formula": "Al40Sm10N14O54", "method": "Quenched from the melt with the learned potential PET-MAD, which also gave the vibrations, and relaxed with its cell in r²SCAN (our DFT code). The gap with vibrations is from one snapshot, so its difference from the gap at rest is noisy. A gap is at Γ. It passes over one filled level for every 20 anions, and up to as many empty ones that are spread over fewer than ten atoms. Our DFT code is version 0.2.0, and VASP is version 6.6.1, in our patched build r10. PET-MAD gives forces in two ways, as the gradient of its energy and by a quicker direct prediction, which needn't agree with it. This cell was quenched with the gradient, and the glasses in the method's own check against measurements with the direct forces. The optical permittivity is from r²SCAN in VASP.", "check_against_measurements": {"summary": "Barriers for holes were compared with 18 photoemission values from three groups, mostly of simple oxides on GaN. A change of insulator within one group's values was 0.63 eV off, against 1.03 eV for predicting no change, but among the metal oxides alone it was hardly better than predicting no change. Barriers for electrons failed the same check (1.6 eV off, no better than no change), and oxynitrides, the interface's own dipole and the other properties are unchecked.", "properties": {"barrier for holes": {"bar": "missed, with an error in a change of 0.63 eV, where 0.5 was allowed and predicting no change gives 1.03", "least_change_taken_as_resolved": "0.65 eV"}}, "failed": {"barrier for electrons": "an error in a change of 1.63 eV, against a bar of 0.50 and 1.60 for predicting no change"}}, "known_limit": "Against 12 measured cases on GaN and SiC, ten of this method's conduction edges were within about 0.8 eV, as often high as low. MgO's was about 3 eV too low, and that of an oxide of Al and Ti 1.5 eV too high. So a change in the barrier for electrons between insulators was no better than predicting none. Where our DFT code holds a lanthanide's 4f shell in the core, it uses pslibrary's PAW files with an added f projector. That projector was set by agreement with VASP, so a repeat in VASP isn't wholly independent.", "caveats": ["The learned potential treated Sm as Y. DFT has Sm with its 4f shell in the core, so the edges leave out any 4f levels.", "By our own rule, a cell is partly crystallised if its cations' strongest Bragg peak is over half a perfect crystal's. Glassy ones have 0.15 to 0.4 of it, and some lie between.", "The hybrid's gaps of these glasses can miss those of real films by about 2 eV either way. Silica's is 9.9 eV against a measured 8.9 (Afanas'ev and Stesmans, 2000), and MgO's barriers on GaN are 2.3 eV for holes and 0.1 for electrons, against a measured 1.2 and 2.8 (Supardan and colleagues, 2019)."], "quench_ps": 13.8, "partly_crystallised": false, "density_g_cm3": 4.066, "optical_permittivity_zz": 3.283, "gap_ev": {"r2scan": 3.448, "hse06": 4.307, "dielectric_dependent_pbe0": 5.501, "dielectric_dependent_pbe0_with_vibrations": 5.254}, "cations": {"Al": {"anions_around": 4.125, "median_bond_angstrom": 1.808}, "Sm": {"anions_around": 6.9, "median_bond_angstrom": 2.403}}, "largest_force_left_ev_angstrom": 0.048, "structure_from_learned_potential": {"lattice_angstrom": [[11.369, 0.0, 0.0], [0.0, 11.369, 0.0], [0.0, 0.0, 11.369]], "sites_fractional": [["O", 0.4467, 0.1952, 0.9247], ["Al", 0.0856, 0.5328, 0.5482], ["O", 0.4011, 0.529, 0.7475], ["O", 0.6571, 0.8046, 0.9676], ["O", 0.7654, 0.6849, 0.1215], ["N", 0.4591, 0.9156, 0.255], ["Al", 0.0539, 0.9385, 0.6645], ["Al", 0.4251, 0.8432, 0.1028], ["Sm", 0.5586, 0.519, 0.4285], ["O", 0.5864, 0.7162, 0.3901], ["O", 0.0152, 0.3844, 0.0333], ["Al", 0.6252, 0.6686, 0.0467], ["Al", 0.678, 0.4387, 0.8704], ["O", 0.2635, 0.6858, 0.9062], ["Al", 0.069, 0.5072, 0.9498], ["Al", 0.3489, 0.0752, 0.9335], ["Al", 0.5641, 0.9847, 0.6137], ["Al", 0.2977, 0.8794, 0.28], ["Al", 0.7511, 0.9014, 0.7148], ["O", 0.1933, 0.9741, 0.3314], ["O", 0.1354, 0.301, 0.614], ["O", 0.513, 0.3493, 0.5751], ["Al", 0.2673, 0.6238, 0.4003], ["O", 0.2757, 0.8057, 0.1457], ["Al", 0.7166, 0.7751, 0.4575], ["O", 0.3308, 0.0347, 0.7816], ["Sm", 0.2634, 0.858, 0.8233], ["Al", 0.5772, 0.9374, 0.9179], ["Al", 0.4382, 0.2157, 0.5047], ["O", 0.7238, 0.4168, 0.4423], ["N", 0.8038, 0.7598, 0.7504], ["O", 0.1705, 0.5258, 0.6786], ["Sm", 0.716, 0.2443, 0.3527], ["O", 0.742, 0.5236, 0.7563], ["Al", 0.717, 0.651, 0.6747], ["Al", 0.6426, 0.2751, 0.6597], ["O", 0.9487, 0.0, 0.2929], ["O", 0.4639, 0.1474, 0.1573], ["N", 0.2083, 0.4469, 0.8957], ["Sm", 0.0327, 0.839, 0.3887], ["Al", 0.5573, 0.4107, 0.1021], ["Al", 0.824, 0.0072, 0.5394], ["N", 0.3125, 0.2918, 0.7564], ["O", 0.4545, 0.913, 0.5256], ["O", 0.6032, 0.94, 0.7635], ["N", 0.2212, 0.1796, 0.9742], ["N", 0.4017, 0.3971, 0.0564], ["O", 0.8083, 0.367, 0.8984], ["O", 0.6464, 0.0609, 0.9855], ["Al", 0.1654, 0.3747, 0.7467], ["Sm", 0.3598, 0.3016, 0.2312], ["O", 0.2597, 0.5495, 0.263], ["O", 0.5207, 0.1666, 0.3803], ["O", 0.6906, 0.0522, 0.2556], ["O", 0.1467, 0.9428, 0.9531], ["O", 0.1119, 0.5929, 0.0713], ["N", 0.6961, 0.9078, 0.5509], ["Sm", 0.3151, 0.5768, 0.0734], ["Al", 0.8081, 0.9421, 0.2607], ["Al", 0.4799, 0.8236, 0.3892], ["Sm", 0.9619, 0.202, 0.6268], ["O", 0.0075, 0.7372, 0.2227], ["Al", 0.1745, 0.3011, 0.4644], ["N", 0.0856, 0.1702, 0.4373], ["O", 0.8259, 0.9334, 0.106], ["Al", 0.1058, 0.2472, 0.0686], ["O", 0.3322, 0.7505, 0.6666], ["O", 0.9357, 0.7734, 0.9582], ["O", 0.8945, 0.5499, 0.3217], ["O", 0.877, 0.2281, 0.2417], ["O", 0.4826, 0.6959, 0.0955], ["O", 0.1643, 0.3078, 0.1984], ["O", 0.1118, 0.4373, 0.426], ["Sm", 0.0961, 0.7899, 0.0632], ["O", 0.5714, 0.6461, 0.6252], ["Al", 0.0973, 0.0822, 0.9024], ["Al", 0.5506, 0.1748, 0.031], ["Al", 0.953, 0.1428, 0.3529], ["Al", 0.2549, 0.1453, 0.7009], ["N", 0.979, 0.1605, 0.9879], ["O", 0.5393, 0.4275, 0.2575], ["Al", 0.5319, 0.0595, 0.265], ["Al", 0.3222, 0.3114, 0.9304], ["O", 0.7934, 0.3098, 0.6697], ["Al", 0.3123, 0.8425, 0.5443], ["O", 0.8394, 0.0298, 0.6981], ["Al", 0.94, 0.301, 0.9226], ["O", 0.0666, 0.8084, 0.7493], ["N", 0.8193, 0.807, 0.343], ["O", 0.9375, 0.4918, 0.588], ["Al", 0.4394, 0.3789, 0.7168], ["Al", 0.2588, 0.5696, 0.8033], ["O", 0.7693, 0.6419, 0.5233], ["Al", 0.8774, 0.4403, 0.7384], ["O", 0.974, 0.5671, 0.8368], ["N", 0.8352, 0.1475, 0.4688], ["Sm", 0.0739, 0.4815, 0.2385], ["O", 0.5785, 0.3499, 0.7887], ["O", 0.9595, 0.9265, 0.5405], ["Sm", 0.8074, 0.1282, 0.0848], ["O", 0.3122, 0.1216, 0.5512], ["Al", 0.8392, 0.5153, 0.4648], ["O", 0.0031, 0.3412, 0.784], ["O", 0.1834, 0.9266, 0.5599], ["O", 0.563, 0.142, 0.6139], ["Al", 0.8043, 0.8086, 0.0241], ["N", 0.324, 0.7745, 0.3986], ["Al", 0.8616, 0.6854, 0.249], ["Al", 0.4231, 0.6301, 0.6318], ["O", 0.3265, 0.3035, 0.423], ["O", 0.123, 0.6601, 0.4651], ["O", 0.378, 0.5649, 0.4973], ["Al", 0.1938, 0.0581, 0.4624], ["O", 0.6494, 0.2836, 0.0801], ["N", 0.4242, 0.9305, 0.9698], ["N", 0.0978, 0.0812, 0.7353], ["O", 0.6236, 0.5184, 0.9973], ["Al", 0.9466, 0.7237, 0.8101]]}, "structure_after_r2scan": {"lattice_angstrom": [[11.397, 0.048, -0.303], [0.048, 11.296, -0.137], [-0.303, -0.137, 11.564]], "sites_fractional": [["O", 0.454, 0.1977, 0.9282], ["Al", 0.0935, 0.5155, 0.5505], ["O", 0.4078, 0.5233, 0.7487], ["O", 0.6538, 0.7953, 0.9592], ["O", 0.7666, 0.6824, 0.1153], ["N", 0.4544, 0.9131, 0.2635], ["Al", 0.0578, 0.9421, 0.6625], ["Al", 0.4273, 0.8458, 0.1083], ["Sm", 0.5566, 0.5215, 0.436], ["O", 0.5819, 0.7182, 0.3954], ["O", 0.0204, 0.3955, 0.0221], ["Al", 0.6236, 0.6643, 0.0421], ["Al", 0.6865, 0.4292, 0.8733], ["O", 0.2951, 0.6804, 0.9046], ["Al", 0.0738, 0.5166, 0.9416], ["Al", 0.3572, 0.0773, 0.9383], ["Al", 0.5619, 0.9855, 0.6153], ["Al", 0.2959, 0.8764, 0.2809], ["Al", 0.7513, 0.9078, 0.7121], ["O", 0.1922, 0.9721, 0.3315], ["O", 0.1225, 0.3368, 0.6013], ["O", 0.5085, 0.3477, 0.5764], ["Al", 0.2626, 0.6207, 0.4056], ["O", 0.2765, 0.8084, 0.1424], ["Al", 0.7163, 0.7766, 0.4582], ["O", 0.3418, 0.0316, 0.7875], ["Sm", 0.2639, 0.8527, 0.8292], ["Al", 0.5761, 0.9325, 0.9141], ["Al", 0.4358, 0.2129, 0.5031], ["O", 0.7238, 0.4131, 0.4521], ["N", 0.8039, 0.7648, 0.7454], ["O", 0.1756, 0.5336, 0.6863], ["Sm", 0.7077, 0.2554, 0.3308], ["O", 0.7508, 0.5236, 0.7698], ["Al", 0.7155, 0.6489, 0.6801], ["Al", 0.6443, 0.2772, 0.6555], ["O", 0.949, 0.9943, 0.2915], ["O", 0.4639, 0.1356, 0.1521], ["N", 0.2118, 0.4473, 0.8956], ["Sm", 0.0334, 0.8314, 0.3999], ["Al", 0.5597, 0.4086, 0.1046], ["Al", 0.8146, 0.0121, 0.5376], ["N", 0.3116, 0.2908, 0.7545], ["O", 0.4491, 0.9135, 0.5297], ["O", 0.6038, 0.941, 0.7625], ["N", 0.2304, 0.1825, 0.9724], ["N", 0.4046, 0.3962, 0.0586], ["O", 0.794, 0.3322, 0.9256], ["O", 0.6491, 0.0557, 0.9837], ["Al", 0.1666, 0.3786, 0.7454], ["Sm", 0.361, 0.2965, 0.2309], ["O", 0.2547, 0.5516, 0.2667], ["O", 0.5108, 0.1679, 0.3752], ["O", 0.6849, 0.0444, 0.2505], ["O", 0.1441, 0.9469, 0.9533], ["O", 0.1119, 0.6142, 0.0571], ["N", 0.6912, 0.9098, 0.5506], ["Sm", 0.3157, 0.5832, 0.0805], ["Al", 0.8054, 0.9404, 0.2562], ["Al", 0.4756, 0.8256, 0.3968], ["Sm", 0.9599, 0.206, 0.6204], ["O", 0.001, 0.7163, 0.2325], ["Al", 0.1679, 0.3023, 0.4579], ["N", 0.0825, 0.1672, 0.442], ["O", 0.8341, 0.9251, 0.1047], ["Al", 0.1141, 0.2547, 0.058], ["O", 0.3369, 0.7515, 0.6656], ["O", 0.9327, 0.7744, 0.9531], ["O", 0.8751, 0.5469, 0.323], ["O", 0.881, 0.2281, 0.241], ["O", 0.4908, 0.6997, 0.1011], ["O", 0.1634, 0.3102, 0.1925], ["O", 0.1032, 0.4358, 0.4127], ["Sm", 0.0769, 0.8174, 0.083], ["O", 0.5697, 0.6376, 0.6311], ["Al", 0.1058, 0.0871, 0.8977], ["Al", 0.5551, 0.1662, 0.0382], ["Al", 0.9483, 0.1384, 0.3535], ["Al", 0.2664, 0.1377, 0.7046], ["N", 0.9905, 0.1661, 0.9782], ["O", 0.5476, 0.4253, 0.2588], ["Al", 0.5299, 0.0544, 0.2663], ["Al", 0.3277, 0.3129, 0.9307], ["O", 0.7933, 0.3194, 0.671], ["Al", 0.3114, 0.8398, 0.5459], ["O", 0.8317, 0.0405, 0.6951], ["Al", 0.9397, 0.3047, 0.916], ["O", 0.0634, 0.8146, 0.7478], ["N", 0.8119, 0.8074, 0.3435], ["O", 0.9395, 0.4965, 0.584], ["Al", 0.4411, 0.3727, 0.7167], ["Al", 0.2724, 0.5637, 0.8083], ["O", 0.7621, 0.6407, 0.5275], ["Al", 0.8871, 0.4547, 0.7248], ["O", 0.9766, 0.5722, 0.8263], ["N", 0.8294, 0.1464, 0.4597], ["Sm", 0.0626, 0.4929, 0.2288], ["O", 0.5836, 0.3459, 0.7849], ["O", 0.9537, 0.9342, 0.5445], ["Sm", 0.8185, 0.1369, 0.0719], ["O", 0.3134, 0.1197, 0.5553], ["Al", 0.8353, 0.5171, 0.4647], ["O", 0.9996, 0.3484, 0.7834], ["O", 0.1808, 0.9245, 0.5576], ["O", 0.5635, 0.1423, 0.6094], ["Al", 0.8018, 0.8019, 0.0176], ["N", 0.3198, 0.7725, 0.3996], ["Al", 0.851, 0.6826, 0.2516], ["Al", 0.4213, 0.6251, 0.6373], ["O", 0.3185, 0.2971, 0.4247], ["O", 0.1255, 0.651, 0.4744], ["O", 0.3715, 0.56, 0.5035], ["Al", 0.1942, 0.0566, 0.4628], ["O", 0.6489, 0.2756, 0.1028], ["N", 0.4293, 0.9308, 0.9764], ["N", 0.1081, 0.0851, 0.7324], ["O", 0.6258, 0.51, 0.9979], ["Al", 0.9477, 0.7303, 0.8062]]}, "run_times": ["r²SCAN and HSE06 on the channel's crystal in our DFT code (4 atoms): 11 s on 16 vCPUs (Intel Xeon).", "melt and quench of the insulator on the channel with PET-MAD, 10 runs (306 atoms): 788 to 1,403 s each on 16 vCPUs (AMD EPYC, Intel Xeon).", "r²SCAN relaxation of the stack in our DFT code, 10 runs (396 atoms): 362 to 858 s each on 16 vCPUs (AMD EPYC, Intel Xeon).", "melt, quench and vibrations of the glass with PET-MAD, on its energy's gradient, 6 runs (118 atoms): 3,315 to 3,789 s each on 4 vCPUs (AMD EPYC).", "r²SCAN relaxation of the glass in our DFT code, 6 runs (118 atoms): 130 to 317 s each on 16 vCPUs (AMD EPYC, Intel Xeon).", "levels of the glass in our DFT code, once with HSE06 and twice with dielectric-dependent PBE0, 6 runs (118 atoms): 250 to 308 s each on 16 vCPUs (AMD EPYC, Intel Xeon)."]}